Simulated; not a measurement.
{"series": "Permittivity and gap: perovskite AZrO₃ with 1 La for A and 1 Li for A in 8 formula units, in the lowest arrangement found, stress-free", "what_changes": "A", "about": "These values are gathered from the members' own records, and the series may have further members that aren't given here. A pair of members is compared in the methods that have both. The methods disagree on it if two put it in opposite orders, each by more than any stated margin, and it's otherwise too close to tell if one is within that margin. Signs are counted likewise. A percentage is null where the mean size is within the margin. Agreement between methods doesn't show that they're right.", "quantities": [{"quantity": "1000 over the mean static permittivity", "methods_and_checks": ["DFT in VASP at 0 K, in small ordered cells, from structures that the learned potential PET-MAD proposed. Each functional has its own relaxations. A ferroelectric cell's permittivity is that of one frozen domain. So a dopant or strain that makes it more polar can lower it here, and yet raise it at room temperature, by bringing the Curie point nearer. No such permittivity has a check against measurements. Of the checks against measurements that bear on such cells, r²SCAN+rVV10 passed 2 and missed 1, as the members' records say. It missed the check of changes with doping and alloying. A doped cell is one arrangement in one shape of cell, either of which can decide the sign of a change."], "members": [{"member": "Ba", "note": "By formal charges, its ions' shifts give a polarisation in µC/cm² of 6.8 in r²SCAN+rVV10, 7.8 in PBEsol and 8.6 in the LDA. Its own record lists a doubt.", "r²SCAN+rVV10": 16.5, "PBEsol": 14.6, "LDA": 20.2}, {"member": "Sr", "note": "By formal charges, its ions' shifts give a polarisation in µC/cm² of 12.3 in r²SCAN+rVV10, 13.2 in PBEsol and 13.4 in the LDA. Its own record lists a doubt.", "r²SCAN+rVV10": 30.5, "PBEsol": 27.8, "LDA": 32.1}], "agreement": {"margin": 0.4, "all methods": {"on_each_member's_sign": {"agree": 2, "disagree": 0}, "on_each_pair's_order": {"agree": 1, "disagree": 0}}, "PBEsol against r²SCAN+rVV10": {"on_each_member's_sign": {"agree": 2, "disagree": 0}, "on_each_pair's_order": {"agree": 1, "disagree": 0}, "mean_difference": -2.3, "mean_absolute_difference_as_percent_of_the_mean_size": 9.8, "mean_absolute_difference_in_changes_between_members_as_percent_of_their_mean_size": 5.7}, "LDA against r²SCAN+rVV10": {"on_each_member's_sign": {"agree": 2, "disagree": 0}, "on_each_pair's_order": {"agree": 1, "disagree": 0}, "mean_difference": 2.65, "mean_absolute_difference_as_percent_of_the_mean_size": 11.3, "mean_absolute_difference_in_changes_between_members_as_percent_of_their_mean_size": 15.0}}}, {"quantity": "the permittivity between fields of ±1 MV/cm along the most polarisable axis", "methods_and_checks": ["DFT in VASP at 0 K, in small ordered cells, from structures that the learned potential PET-MAD proposed. Each functional has its own relaxations. For such cells it has no check against measurements. A doped cell is one arrangement in one shape of cell, either of which can decide the sign of a change."], "members": [{"member": "Ba", "note": "The field switches it in PBEsol. Its own record lists a doubt.", "r²SCAN+rVV10": 78.8, "PBEsol": 108.0, "LDA": 79.2}, {"member": "Sr", "note": "Its own record lists a doubt.", "r²SCAN+rVV10": 36.9, "PBEsol": 42.0, "LDA": 35.1}], "agreement": {"margin": 2.4, "all methods": {"on_each_member's_sign": {"agree": 2, "disagree": 0}, "on_each_pair's_order": {"agree": 1, "disagree": 0}}, "PBEsol against r²SCAN+rVV10": {"on_each_member's_sign": {"agree": 2, "disagree": 0}, "on_each_pair's_order": {"agree": 1, "disagree": 0}, "mean_difference": 17.2, "mean_absolute_difference_as_percent_of_the_mean_size": 29.6, "mean_absolute_difference_in_changes_between_members_as_percent_of_their_mean_size": 57.5}, "LDA against r²SCAN+rVV10": {"on_each_member's_sign": {"agree": 2, "disagree": 0}, "on_each_pair's_order": {"agree": 1, "disagree": 0}, "mean_difference": -0.7, "mean_absolute_difference_as_percent_of_the_mean_size": 1.9, "mean_absolute_difference_in_changes_between_members_as_percent_of_their_mean_size": 5.3}}}, {"quantity": "the gap, in eV", "methods_and_checks": ["DFT in VASP at 0 K, in small ordered cells, from structures that the learned potential PET-MAD proposed. Each functional has its own relaxations, but for the hybrids and any G₀W₀, which are on the r²SCAN+rVV10 structures. Of the checks against measurements that bear on such cells, HSE06 passed 1 and missed none, as the members' records say. A doped cell is one arrangement in one shape of cell, either of which can decide the sign of a change."], "members": [{"member": "Ba", "note": "Its own record lists a doubt.", "r²SCAN+rVV10": 3.91, "PBEsol": 3.39, "LDA": 3.42, "HSE06": 4.93, "dielectric-dependent hybrid": 5.27}, {"member": "Sr", "note": "Its own record lists a doubt.", "r²SCAN+rVV10": 4.38, "PBEsol": 3.85, "LDA": 3.89, "HSE06": 5.46, "dielectric-dependent hybrid": 5.87}], "agreement": {"margin": 0.02, "all methods": {"on_each_member's_sign": {"agree": 2, "disagree": 0}, "on_each_pair's_order": {"agree": 1, "disagree": 0}}, "PBEsol against r²SCAN+rVV10": {"on_each_member's_sign": {"agree": 2, "disagree": 0}, "on_each_pair's_order": {"agree": 1, "disagree": 0}, "mean_difference": -0.525, "mean_absolute_difference_as_percent_of_the_mean_size": 12.7, "mean_absolute_difference_in_changes_between_members_as_percent_of_their_mean_size": 2.1}, "LDA against r²SCAN+rVV10": {"on_each_member's_sign": {"agree": 2, "disagree": 0}, "on_each_pair's_order": {"agree": 1, "disagree": 0}, "mean_difference": -0.49, "mean_absolute_difference_as_percent_of_the_mean_size": 11.8, "mean_absolute_difference_in_changes_between_members_as_percent_of_their_mean_size": 0.0}, "HSE06 against r²SCAN+rVV10": {"on_each_member's_sign": {"agree": 2, "disagree": 0}, "on_each_pair's_order": {"agree": 1, "disagree": 0}, "mean_difference": 1.05, "mean_absolute_difference_as_percent_of_the_mean_size": 25.3, "mean_absolute_difference_in_changes_between_members_as_percent_of_their_mean_size": 12.8}, "dielectric-dependent hybrid against r²SCAN+rVV10": {"on_each_member's_sign": {"agree": 2, "disagree": 0}, "on_each_pair's_order": {"agree": 1, "disagree": 0}, "mean_difference": 1.42, "mean_absolute_difference_as_percent_of_the_mean_size": 34.4, "mean_absolute_difference_in_changes_between_members_as_percent_of_their_mean_size": 27.7}}}]}